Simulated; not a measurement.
{"formula": "LaScCo4B4", "space_group": "P4/mmm", "property": "relaxed structure and formation energy", "method": {"name": "r²SCAN", "program": "dft", "known_error": "On alloys and other crystals with few anions or none in our tests, it missed measured formation enthalpies by 0.05 eV per atom and volumes by 1.5% on average. Its competing phases and elements may have used one too. Put on one zero, their energies agreed within 0.13 meV per atom in nine of ten, but about one magnetic run in fifty ended in another state."}, "notes": ["A learned potential took the relaxation's first steps, and DFT finished it. No distortion of lower symmetry was looked for, except any that an order of spins or orbitals brings, so the crystal may be unstable against one.", "The hull is built from a list of measured and predicted phases of these elements, in the same method. Most of those were relaxed by a learned potential and then loosely by DFT, which in a few left the potential's cell as it was.", "In our tests the cohesive energies of 22 transition metals missed by 0.4 eV per atom on average, and a compound carries its elements' errors in proportion.", "The states at the Fermi level are averaged over about 0.1 eV.", "A label such as B1 counts that element's sites, in the structure's order.", "Our list of phases has no other structure of this formula, so none was compared.", "r²SCAN puts the magnetic metals Cr, Fe and Co too low in energy beside many of their compounds, so one that has been made can seem unstable, most of all where that element is among its competing phases. In our tests, the formation energies of CoSb, Co₂P, Zr₂Co, HfCo₂, FeGe, FeSi and Cr₃Si lay about 0.1 to 0.2 eV per atom above measured ones, but those of Pt's alloys with Cr or Fe (CrPt₃, FePt, FePt₃ and Fe₃Pt) lay about as far below."], "values": {"formation_energy_eV_per_atom": -0.495, "energy_above_hull_meV_per_atom": 4, "cohesive_energy_eV_per_atom": 5.66, "band_gap_eV": 0.0, "states_at_fermi_level_per_eV_per_atom": 0.3, "unenhanced_sommerfeld_coefficient_mJ_per_K2_per_mol_of_atoms": 0.71, "density_g_per_cm3": 6.62, "volume_Å3_per_atom": 11.61, "magnetic_order": "none", "dimensions_of_bonding": 3, "is_polar": false, "nearest_neighbours_Å": {"Co–B": 1.96, "B–B": 2.03, "Sc–B": 2.69, "La–B": 3.05}, "neighbours": {"La": "8 B at 3.05 Å, 8 Co at 3.16 Å and 4 La at 3.52 Å [LaB₈ cube; 2 more B at 3.67 Å]", "Sc": "10 B (8 at 2.69 and 2 at 2.93 Å), 8 Co at 2.71 Å and 4 Sc at 3.52 Å", "Co": "4 B (2 at 1.96 and 2 at 2.05 Å), 4 Co at 2.49 Å, 2 Sc at 2.71 Å and 2 La at 3.16 Å [CoB₄ tetrahedron, angles 103 to 128°]", "B1": "1 B at 2.03 Å, 4 Co at 2.05 Å and 4 Sc at 2.69 Å", "B2": "4 Co at 1.96 Å, 1 Sc at 2.93 Å and 4 La at 3.05 Å"}, "lowest_mixture_of_other_formulas": [{"formula": "LaCo2B2", "space_group": "I4/mmm", "share_of_atoms": 0.5, "formation_energy_eV_per_atom": -0.437, "structure_is_from": "the Materials Project"}, {"formula": "ScCo2B2", "space_group": "I4/mmm", "share_of_atoms": 0.5, "formation_energy_eV_per_atom": -0.562, "structure_is_by_analogy": true}], "energy_above_that_mixture_meV_per_atom": 4}, "structure": {"cell": {"a": 3.518, "c": 9.378}, "sites": [["La", "1a", 0, 0, 0], ["Sc", "1d", 0.5, 0.5, 0.5], ["Co", "4i", 0, 0.5, 0.2799], ["B", "2g", 0, 0, 0.3916], ["B", "2h", 0.5, 0.5, 0.188]], "relaxed_in": "r²SCAN", "before_relaxation": {"source": "a calculated one, made by putting other elements into a structure from the Materials Project or the Crystallography Open Database and relaxing it with the learned potential PET-OMat", "space_group": "P4/mmm", "cell": {"a": 3.529, "c": 9.403}, "sites": [["La", "1a", 0, 0, 0], ["Sc", "1d", 0.5, 0.5, 0.5], ["Co", "4i", 0, 0.5, 0.2786], ["B", "2g", 0, 0, 0.3947], ["B", "2h", 0.5, 0.5, 0.1846]]}}, "notes_on_the_results": {"notes": ["The formation energy is relative to double hcp La, hcp Sc (ferromagnetic in r²SCAN, unlike the real metal; the moments lower that metal by about 40 meV per Sc atom), ferromagnetic fcc Co (lower in r²SCAN than its usual form) and α-rhombohedral B.", "No lower state came from starting with parallel or opposed spins."]}, "run_times": {"relaxation_and_ground_state": ["r²SCAN single point, 10 runs: from 7 s (10 atoms, 294 k-points, light settings) to 35 s (20 atoms, 144 k-points, spin-polarised, light settings) on 4 vCPUs (AMD EPYC), summing to 2.7 min.", "r²SCAN single point (20 atoms, 147 k-points, spin-polarised, light settings): 11 s on 16 vCPUs (AMD EPYC).", "r²SCAN relaxation (10 atoms, 324 k-points, 5 steps): 20 s on 4 vCPUs (AMD EPYC).", "r²SCAN single point with band energies (10 atoms, 384 k-points, bands at 186 k-points): 9 s on 16 vCPUs (AMD EPYC).", "Together these used 18 vCPU-minutes."]}}